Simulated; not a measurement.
{"formula": "MgGa2SnAs4", "space_group": "I-42m", "property": "quasiparticle band gap", "method": {"name": "G₀W₀ from r²SCAN, without phonons or spin–orbit coupling, but for the values that name the coupling", "program": "dft", "known_error": "In our tests on 16 semiconductors with heavy atoms, none an oxide, G₀W₀ from r²SCAN missed the measured band gap by 0.2 eV on average without spin–orbit coupling, and by 0.13 with it."}, "notes": ["For the gap with spin–orbit coupling, each band edge is moved as the coupling moves it in r²SCAN.", "The DFT code gives the quasiparticle levels, and our own scripts extrapolate them in plane waves and k-points and interpolate them onto a denser mesh of k-points."], "structure": {"cell": {"a": 5.819, "c": 11.735}, "sites": [["Mg", "2a", 0, 0, 0], ["Ga", "4d", 0, 0.5, 0.25], ["Sn", "2b", 0, 0, 0.5], ["As", "8i", 0.2471, 0.2471, 0.1333]], "relaxed_in": "r²SCAN+rVV10", "starting_structure": "a calculated one from the Alexandria database"}, "values": {"band_gap_eV": 1.3, "gap_type": "direct", "valence_top_at": "Γ", "conduction_bottom_at": "Γ", "least_direct_gap_eV": 1.3, "numerical_error_eV": 0.07, "quasiparticle_weight_at_valence_top": 0.76, "quasiparticle_weight_at_conduction_bottom": 0.78, "gap_between_the_same_states_in_r²SCAN_eV": 0.84, "gap_between_the_same_states_with_bare_exchange_eV": 5.7, "band_gap_with_spin_orbit_eV": 1.2, "least_direct_gap_with_spin_orbit_eV": 1.2}, "ground_state": {"method": "r²SCAN+rVV10", "program": "dft", "energy_above_hull_meV_per_atom": 24, "band_gap_eV": 0.82, "band_gap_with_spin_orbit_eV": 0.72, "magnetic_order": "none"}, "notes_on_the_results": {"notes": ["G₀W₀ starts from r²SCAN without rVV10, whose gap on this structure is 0.84 eV.", "On 75 k-points, with the screening and the empty bands cut off at 100 eV, G₀W₀'s gap is an unconverged 1.31 eV. Extrapolating the mesh, from 32 and 75 points, changes that by +0.05 eV. Extrapolating the basis, by runs with harder PAW files and cutoffs of up to 260 eV on a coarser mesh, and by a remainder that is fitted to higher cutoffs in small cells, changes it by −0.06 eV. The numerical error is about ±0.07 eV, mostly from the basis."]}, "run_times": {"this_property": ["G₀W₀@r²SCAN quasiparticle energies with their ground state, 4 runs (8 atoms): from 14 s (4 k-points, 506 bands, 100 eV screening cutoff) to 47 s (32 k-points, 506 bands, 100 eV screening cutoff) on 4 vCPUs (Intel Xeon), summing to 2.2 min.", "G₀W₀@r²SCAN quasiparticle energies with their ground state, 2 runs (8 atoms): 24 s (75 k-points, 506 bands, 100 eV screening cutoff) and 30 s (4 k-points, 1,958 bands, 260 eV screening cutoff) on 16 vCPUs.", "r²SCAN+rVV10 single point with band energies (8 atoms, 147 k-points, bands at 11 k-points): 4 s on 16 vCPUs (Intel Xeon).", "r²SCAN single point, 2 runs (8 atoms): 5 s (75 k-points) and 13 s (200 k-points) on 4 vCPUs (Intel Xeon).", "r²SCAN single point with band energies, 2 runs (8 atoms, 147 k-points): 10 s (bands at 3 k-points) and 12 s (bands at 70 k-points) on 4 vCPUs.", "r²SCAN+SOC single point with band energies (8 atoms, 75 k-points, with a search for the band edges over many further k-points): 3 s on one H100 GPU.", "Together these used 27 vCPU-minutes and 3 s of an H100."]}}